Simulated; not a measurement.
{"material": "amorphous SiO₂/largely crystalline HfO₂ with an oxide layer of 75% Al and 25% B", "family": "dipole layers between amorphous silica and largely crystalline hafnia", "design": {"dopant": "Al", "codopant": "B", "share": 25}, "added_cations_1e14_per_cm2": {"Al": 5.44, "B": 1.81}, "method": "Learned potentials made this structure. NEP89 quenched the two films, and PET-MAD relaxed them, and then, with every mass set to 25 u, melted the middle of the stack at 5000 K, held it at 3200 K for 4.5 ps, cooled it to 1400 K in 9 ps and then to 100 K, and relaxed it. r²SCAN at 500 eV (PAW, Γ point, dipole correction) then relaxed it for up to 12 steps, towards 0.12 eV/Å. Atoms tagged 0 stayed where the potentials put them, and those tagged 2 moved as one body. The undoped stacks' and crystalline oxides' values were calculated beforehand in the DFT code, with the same PAW files. A threshold shift is the vacuum step of a blank, which is the same stack with a layer of HfO₂, less this stack's.", "check_against_measurements": "This method missed its check: for six elements, differences between mean shifts were 0.32 V off, where 0.25 was allowed and predicting no change gives 0.44. That supports a large change's direction, and not its size. The other quantities are unchecked. Measured with Al alone, in other stacks: +40 mV for each 10¹⁴/cm² (Suarez-Segovia et al., IEEE Electron Device Letters), and +0.12 V for 0.56 nm of its oxide (Zheng et al., IEEE Transactions on Electron Devices, 2022). No measured shift was compared for B.", "limits": "There is no silicon channel, gate metal or fixed charge, and the layer was put at the interface by hand. The potentials have no explicit long-range electrostatics. PET-MAD's energies favour large dipoles more than r²SCAN's do, so it probably exaggerates differences between layers. The slab's free faces can set its gap. The melt's height is fixed by an assumed volume for each oxide, which the added thickness mostly repeats.", "note": "This is one small glass. Its step scatters from glass to glass by 0.6 to 1.2 V, depending on the layer, so only the mean of many is a prediction. A state's shares are as the DFT code divides it among the atoms, and another division would give other shares.", "zero_of_the_shifts": "The blank only adds HfO₂ to HfO₂, which should shift nothing, yet its vacuum step lies 0.26 ± 0.05 V from that of the stack with no layer, for an unknown cause. So the zero of these shifts is unsure by about that much, and those from the blank were mostly more negative than the measured ones.", "threshold_shift_of_all_cells_V": {"mean": 0.13, "standard_error": 0.077, "cells": 128, "mean_from_the_stack_with_no_layer": 0.394}, "r2SCAN": {"vacuum_step_hafnia_less_silica_eV": -2.523, "slab_gap_eV": 3.197, "highest_filled_state_shares": {"O": 0.94, "Si": 0.0, "Hf": 0.01, "Al": 0.04, "B": 0.0}, "lowest_empty_state_shares": {"O": 0.41, "Si": 0.0, "Hf": 0.59, "Al": 0.0, "B": 0.0}, "threshold_shift_V": 1.095, "largest_force_left_eV_per_angstrom": 0.051, "dopants": {"Al": {"effective_coordination_number": 4.1, "oxygen_bond_angstrom": 1.784, "share_of_its_oxygens_on_Si": 0.22, "share_of_its_oxygens_on_Hf": 0.72}, "B": {"effective_coordination_number": 2.9, "oxygen_bond_angstrom": 1.379, "share_of_its_oxygens_on_Si": 0.17, "share_of_its_oxygens_on_Hf": 0.83}}, "Si_O_Si_bridges": 44, "oxygens_on_one_Si": 8, "O_O_bonds": 0}, "structure_from_the_learned_potentials": {"cell_angstrom": [10.5, 10.5, 29.0], "elements": "O Si Si Si O O O Si O O O Si Si O Si O Si Si Si O Si O O Si O O O Si Si O O O O O Si O O Si O O Si O O O O Si O O Si O O O O Si O Si O O O Si Si O O Si O O O O O O O O O O O O O O O Hf O O O Hf O O O Hf O O Hf O Hf O O O O Hf O O O Hf O O Hf O O Hf Hf Hf O O O Hf O Hf O O O O O Hf Hf Hf Hf O O O Hf Hf O O Hf O O O Hf Hf Hf O Hf O O O O Al Al O Al Al O B O Al O O O B O O O O O Al", "tags": "00111100000110111001000110100110001110100111110011010100111110001101111012212111111212121221211121122221122121122121221212122111122212221121222111111111111111111111", "positions_angstrom": [[3.377, 3.662, 6.143], [4.443, 4.417, 7.127], [7.211, 6.644, 9.272], [2.817, 2.518, 14.08], [7.816, 7.146, 12.389], [0.761, 7.025, 12.862], [4.053, 10.207, 8.592], [3.452, 9.07, 7.589], [10.32, 10.194, 5.957], [0.429, 7.787, 7.24], [9.6, 4.135, 7.455], [3.723, 9.251, 12.38], [4.778, 0.23, 9.917], [0.727, 4.237, 5.5], [5.256, 3.696, 12.613], [4.058, 1.658, 10.159], [0.862, 8.158, 11.692], [1.226, 7.245, 8.589], [0.24, 4.218, 8.573], [0.898, 7.655, 10.144], [5.361, 7.169, 7.072], [0.87, 9.965, 8.412], [9.397, 2.346, 5.466], [8.379, 8.378, 11.442], [0.787, 1.182, 10.336], [4.699, 8.564, 6.685], [8.237, 2.016, 11.012], [9.644, 3.925, 5.868], [10.428, 0.563, 9.087], [2.113, 9.163, 12.008], [9.002, 0.008, 9.595], [4.219, 6.012, 7.004], [7.773, 5.666, 8.099], [6.551, 6.678, 6.08], [1.32, 2.26, 11.454], [4.712, 3.988, 11.127], [9.948, 3.772, 9.885], [0.819, 9.331, 6.912], [6.036, 2.289, 12.727], [2.749, 7.837, 8.427], [1.814, 3.294, 6.346], [8.225, 7.752, 9.911], [2.138, 1.781, 12.804], [1.807, 3.229, 15.165], [6.175, 5.005, 12.954], [0.501, 7.122, 14.486], [6.019, 4.172, 6.735], [0.948, 5.666, 8.685], [7.771, 0.521, 10.529], [6.362, 0.566, 9.732], [9.992, 1.498, 7.834], [0.764, 4.126, 17.215], [1.41, 1.772, 5.936], [3.772, 3.246, 10.067], [2.364, 9.515, 6.461], [7.235, 5.285, 6.59], [4.302, 10.383, 13.34], [2.227, 3.348, 10.631], [9.885, 8.842, 11.784], [9.221, 3.291, 11.259], [7.321, 5.632, 11.997], [4.112, 3.984, 8.652], [5.928, 7.349, 8.599], [10.37, 1.303, 6.252], [6.745, 5.704, 10.488], [10.493, 2.866, 12.164], [1.483, 3.366, 7.944], [7.566, 9.795, 11.608], [4.508, 9.543, 10.978], [8.528, 4.545, 11.982], [4.038, 7.769, 13.022], [8.346, 4.826, 5.473], [1.279, 0.697, 16.046], [3.422, 5.36, 21.716], [10.421, 0.109, 21.713], [2.095, 4.059, 19.509], [6.921, 7.887, 21.526], [4.844, 8.001, 15.328], [10.158, 1.854, 17.79], [3.348, 2.439, 19.369], [1.675, 1.286, 19.871], [4.746, 4.004, 19.378], [9.15, 10.026, 15.387], [10.422, 3.886, 23.102], [3.579, 10.154, 17.675], [8.67, 2.592, 23.473], [8.876, 3.919, 19.114], [1.672, 1.223, 21.996], [2.686, 2.202, 17.496], [5.171, 7.845, 23.482], [3.422, 3.885, 23.099], [6.41, 10.277, 15.321], [5.173, 1.222, 21.996], [7.725, 0.581, 17.549], [1.522, 9.162, 19.67], [6.65, 5.283, 15.708], [3.42, 2.634, 21.513], [0.188, 4.767, 19.037], [5.344, 6.394, 19.989], [1.675, 5.032, 23.533], [3.422, 0.107, 21.71], [8.672, 6.478, 22.013], [1.671, 2.592, 23.467], [6.835, 2.612, 18.644], [8.434, 6.207, 16.533], [8.672, 10.289, 23.53], [10.422, 5.362, 21.721], [6.848, 0.564, 19.297], [10.421, 9.142, 23.109], [10.482, 0.373, 19.195], [1.385, 6.002, 15.172], [5.172, 2.591, 23.468], [10.414, 2.638, 21.515], [7.112, 7.702, 19.259], [5.172, 5.031, 23.532], [10.393, 7.907, 19.276], [10.413, 7.889, 21.527], [8.669, 7.846, 23.488], [8.683, 9.058, 19.529], [6.92, 2.635, 21.514], [3.93, 3.558, 13.58], [8.671, 1.225, 21.999], [6.801, 4.392, 19.568], [5.174, 6.474, 22.01], [6.923, 3.884, 23.101], [8.724, 1.144, 19.933], [4.952, 1.195, 19.882], [3.809, 7.416, 18.226], [5.575, 1.12, 14.306], [3.422, 9.14, 23.105], [6.924, 5.36, 21.718], [1.673, 10.288, 23.527], [3.475, 5.632, 19.235], [5.171, 10.287, 23.528], [1.669, 7.846, 23.48], [8.674, 5.033, 23.534], [4.96, 6.34, 16.362], [3.559, 9.081, 19.24], [6.922, 9.14, 23.108], [1.447, 6.419, 19.784], [1.672, 6.475, 22.01], [6.923, 0.107, 21.713], [3.419, 7.885, 21.525], [6.886, 5.833, 18.164], [3.681, 1.515, 15.103], [2.976, 0.733, 16.512], [1.023, 2.388, 16.722], [3.426, 5.155, 17.176], [0.205, 9.766, 15.966], [8.455, 2.53, 17.832], [9.439, 6.758, 14.978], [4.274, 7.293, 14.268], [10.049, 6.389, 17.861], [2.03, 4.795, 16.091], [8.239, 3.795, 16.493], [4.047, 5.979, 14.664], [6.267, 2.849, 15.423], [6.992, 3.873, 15.818], [0.987, 8.543, 15.052], [8.703, 6.518, 19.981], [0.008, 9.415, 17.759], [5.779, 9.256, 19.289], [7.574, 8.032, 17.088], [7.742, 9.79, 16.283]]}, "structure_after_r2SCAN": {"cell_angstrom": [10.5, 10.5, 29.0], "elements": "O Si Si Si O O O Si O O O Si Si O Si O Si Si Si O Si O O Si O O O Si Si O O O O O Si O O Si O O Si O O O O Si O O Si O O O O Si O Si O O O Si Si O O Si O O O O O O O O O O O O O O O Hf O O O Hf O O O Hf O O Hf O Hf O O O O Hf O O O Hf O O Hf O O Hf Hf Hf O O O Hf O Hf O O O O O Hf Hf Hf Hf O O O Hf Hf O O Hf O O O Hf Hf Hf O Hf O O O O Al Al O Al Al O B O Al O O O B O O O O O Al", "tags": "00111100000110111001000110100110001110100111110011010100111110001101111012212111111212121221211121122221122121122121221212122111122212221121222111111111111111111111", "positions_angstrom": [[3.377, 3.662, 6.143], [4.443, 4.417, 7.127], [7.212, 6.644, 9.264], [2.831, 2.487, 14.024], [7.8, 7.152, 12.39], [0.796, 6.992, 12.802], [4.053, 10.207, 8.592], [3.452, 9.07, 7.589], [10.32, 10.194, 5.957], [0.429, 7.787, 7.24], [9.6, 4.135, 7.455], [3.713, 9.257, 12.326], [4.788, 0.244, 9.899], [0.727, 4.237, 5.5], [5.276, 3.683, 12.566], [4.06, 1.664, 10.162], [0.855, 8.16, 11.662], [1.226, 7.245, 8.589], [0.24, 4.218, 8.573], [0.867, 7.675, 10.123], [5.361, 7.169, 7.072], [0.87, 9.965, 8.412], [9.397, 2.346, 5.466], [8.369, 8.382, 11.44], [0.79, 1.178, 10.33], [4.699, 8.564, 6.685], [8.251, 2.02, 11.015], [9.644, 3.925, 5.868], [10.428, 0.563, 9.087], [2.105, 9.166, 11.976], [9.007, 0.003, 9.604], [4.219, 6.012, 7.004], [7.773, 5.666, 8.099], [6.551, 6.678, 6.08], [1.318, 2.262, 11.432], [4.702, 4.004, 11.108], [9.95, 3.774, 9.888], [0.819, 9.331, 6.912], [6.06, 2.275, 12.654], [2.749, 7.837, 8.427], [1.814, 3.294, 6.346], [8.216, 7.759, 9.914], [2.155, 1.756, 12.757], [1.79, 3.198, 15.081], [6.191, 4.984, 12.931], [0.545, 7.084, 14.417], [6.019, 4.172, 6.735], [0.948, 5.666, 8.685], [7.779, 0.53, 10.524], [6.371, 0.581, 9.725], [9.992, 1.498, 7.834], [0.732, 4.088, 17.126], [1.41, 1.772, 5.936], [3.763, 3.249, 10.054], [2.364, 9.515, 6.461], [7.235, 5.285, 6.59], [4.257, 10.401, 13.293], [2.222, 3.354, 10.621], [9.878, 8.831, 11.806], [9.231, 3.296, 11.26], [7.333, 5.632, 11.984], [4.112, 3.984, 8.652], [5.928, 7.349, 8.599], [10.37, 1.303, 6.252], [6.764, 5.695, 10.479], [10.502, 2.864, 12.166], [1.483, 3.366, 7.944], [7.57, 9.81, 11.61], [4.53, 9.551, 10.955], [8.551, 4.555, 11.994], [4.063, 7.785, 12.965], [8.346, 4.826, 5.473], [1.245, 0.661, 15.945], [3.38, 5.331, 21.603], [10.378, 0.08, 21.6], [2.063, 4.022, 19.415], [6.878, 7.858, 21.413], [4.85, 7.981, 15.292], [10.122, 1.814, 17.688], [3.311, 2.4, 19.254], [1.634, 1.251, 19.771], [4.71, 3.967, 19.292], [9.138, 9.953, 15.268], [10.379, 3.857, 22.989], [3.535, 10.157, 17.622], [8.628, 2.563, 23.36], [8.84, 3.873, 19.013], [1.629, 1.193, 21.883], [2.628, 2.175, 17.399], [5.128, 7.815, 23.368], [3.38, 3.855, 22.986], [6.392, 10.267, 15.22], [5.131, 1.192, 21.883], [7.719, 0.539, 17.437], [1.474, 9.133, 19.584], [6.658, 5.262, 15.591], [3.378, 2.604, 21.4], [0.154, 4.719, 18.944], [5.309, 6.372, 19.878], [1.633, 5.003, 23.42], [3.379, 0.077, 21.597], [8.629, 6.449, 21.9], [1.628, 2.563, 23.354], [6.796, 2.581, 18.516], [8.441, 6.175, 16.417], [8.629, 10.26, 23.417], [10.38, 5.333, 21.607], [6.81, 0.533, 19.166], [10.378, 9.112, 22.996], [10.436, 0.333, 19.094], [1.424, 5.97, 15.112], [5.129, 2.562, 23.355], [10.372, 2.608, 21.402], [7.068, 7.668, 19.129], [5.13, 5.002, 23.418], [10.367, 7.876, 19.158], [10.37, 7.86, 21.414], [8.626, 7.816, 23.375], [8.654, 9.011, 19.421], [6.878, 2.606, 21.4], [3.968, 3.512, 13.558], [8.628, 1.196, 21.886], [6.763, 4.357, 19.453], [5.131, 6.444, 21.896], [6.88, 3.855, 22.988], [8.677, 1.112, 19.822], [4.916, 1.164, 19.778], [3.721, 7.401, 18.17], [5.557, 1.122, 14.224], [3.379, 9.111, 22.992], [6.881, 5.331, 21.605], [1.63, 10.258, 23.414], [3.436, 5.599, 19.132], [5.128, 10.258, 23.415], [1.626, 7.816, 23.367], [8.631, 5.004, 23.421], [4.963, 6.297, 16.269], [3.516, 9.066, 19.171], [6.879, 9.11, 22.994], [1.4, 6.38, 19.688], [1.629, 6.446, 21.897], [6.88, 0.078, 21.6], [3.377, 7.856, 21.412], [6.824, 5.796, 18.042], [3.679, 1.499, 15.067], [2.935, 0.699, 16.428], [0.974, 2.351, 16.611], [3.42, 5.116, 17.088], [0.188, 9.72, 15.865], [8.423, 2.498, 17.719], [9.481, 6.721, 14.902], [4.296, 7.296, 14.201], [10.017, 6.341, 17.777], [2.02, 4.738, 16.024], [8.24, 3.781, 16.392], [4.078, 5.967, 14.564], [6.255, 2.832, 15.363], [6.992, 3.861, 15.72], [1.021, 8.502, 14.998], [8.636, 6.464, 19.872], [-0.018, 9.382, 17.654], [5.748, 9.22, 19.178], [7.563, 7.996, 16.98], [7.726, 9.745, 16.156]]}, "run_times": ["melt and quench of 2 cells with the learned potential PET-MAD, 64 runs (164 atoms): 2,180 to 7,327 s each on 4 vCPUs (AMD EPYC, Intel Xeon).", "r²SCAN relaxation, 128 runs (164 atoms): 112 to 1,046 s each on 16 vCPUs (AMD EPYC, Intel Xeon).", "HSE06 single point, 4 runs (164 atoms): 366 to 703 s each on 16 vCPUs (AMD EPYC)."]}